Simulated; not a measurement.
{"formula": "SrMo(PO4)2", "space_group": "P-1", "property": "band gap and magnetic moments under pressure", "method": {"name": "r²SCAN+U (U = 2.7 eV on Mo), from cells of slightly less and more volume with the shape and atoms relaxed, at 0 K", "program": "dft", "known_error": "In our tests of r²SCAN on nine mostly stiff crystals without moments, the gap's dE/d ln V was on average 1.0 eV from the measured one and its dE/dP 7 meV per GPa, though a soft crystal's error per GPa can be many times that, and those tests say nothing of a magnet's slopes."}, "notes": ["The remaining notes are on the crystal's structure and ground state.", "The gap in r²SCAN+U may be too narrow, but a U on Mo or W can also open a gap in a crystal that is really a metal.", "r²SCAN+U can choose the wrong magnetic order, or give one to a crystal that really has none."], "caution": "The crystal's structure or ground state is in some doubt; see the notes after the results.", "values": {"gap_slope_with_pressure_meV_per_GPa": null, "gap_slope_with_log_volume_eV": null, "least_direct_gap_slope_with_log_volume_eV": null, "log_moment_slope_with_log_volume": null, "hydrostatic_bulk_modulus_GPa": null}, "structure": {"cell": {"a": 5.503, "b": 7.128, "c": 9.013, "alpha": 106.63, "beta": 97.98, "gamma": 100.36}, "sites": [["Sr", "2i", 0.2068, 0.2768, -0.0041], ["Mo", "2i", 0.1405, 0.8437, 0.5785], ["P", "2i", 0.1218, 0.5144, 0.7559], ["P", "2i", 0.3625, 0.0341, 0.2954], ["O", "2i", 0.086, 0.5705, 0.1716], ["O", "2i", 0.0703, 0.7215, 0.7404], ["O", "2i", 0.1074, 0.3724, 0.5866], ["O", "2i", 0.1609, 0.979, 0.3942], ["O", "2i", 0.2253, 0.0095, 0.1327], ["O", "2i", 0.3756, 0.5485, 0.859], ["O", "2i", 0.4229, 0.0863, 0.7103], ["O", "2i", 0.4736, 0.7549, 0.6018]], "relaxed_in": "r²SCAN+U (U = 2.7 eV on Mo)", "starting_structure": "a calculated one from the Alexandria database"}, "ground_state": {"method": "r²SCAN+U", "program": "dft", "energy_above_hull_meV_per_atom": 98, "band_gap_eV": 2.11, "magnetic_order": "antiferromagnetic"}, "notes_on_the_results": {"notes": ["Under pressure the stress doesn't follow the strain smoothly, as happens near a transition, so the numbers that follow may be far off, and don't count as results. With 2% less and more volume (steps of 0.02 in ln V), and the shape and atoms relaxed, in the same magnetic order, the pressure changes by +0.86 and −0.39 GPa, which is a bulk modulus of 31.3 GPa. Each 1% of volume changes a by 0.41%, b by 0.20% and c by 0.46%, and the angles too. The r²SCAN+U gap changes by −19 meV when squeezed and by +15 meV when stretched, so dE/d ln V is 0.84 eV and dE/dP is −26.9 meV per GPa. The least direct gap changes by −8 meV when squeezed and by +11 meV when stretched, so its dE/d ln V is 0.47 eV and its dE/dP is −15.0 meV per GPa. The integral of the spin density's size, which is 0.18 μB per atom, changes by −0.24% when squeezed and by +0.26% when stretched, so d ln m/d ln V is 0.12.", "The remaining notes are on the crystal's structure and ground state.", "A U works against bonds between atoms of Mo or W, and favours moments in their place. In this crystal, atoms of Mo or W have moments, and their polyhedra share edges or faces. Not all such neighbours really bond. But if these do, their moments, their couplings and the gap may be false, and a form with shorter bonds may be more stable. An oxide may also seem much more stable than it is: of 36 with such moments, the U lowered the energy above the hull in 28, and by over 100 meV per atom in 11."]}, "run_times": {"this_property": ["r²SCAN+U relaxation in a fixed cell, 11 runs (24 atoms, 140 k-points, spin-polarised): from 2.2 min (4 steps) to 3.6 min (7 steps) on 16 vCPUs (AMD EPYC), summing to 35 min.", "r²SCAN+U single point with band energies, 3 runs (24 atoms, 140 k-points, spin-polarised): from 65 s (bands at 75 k-points) to 88 s (bands at 74 k-points) on 16 vCPUs (AMD EPYC), summing to 3.7 min.", "Together these used 10 vCPU-hours."]}}